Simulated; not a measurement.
{"formula": "C9H13FN6O3", "space_group": "P-1", "property": "electric field gradients and quadrupole couplings", "method": {"name": "r²SCAN+rVV10", "program": "dft", "known_error": "In our tests on 74 crystals, 83 quadrupole couplings of various elements lay typically 10% from the measured ones, and within 25% four times in five, though small ones can be far off."}, "notes": ["The gradients are for atoms at rest. Vzz is the tensor's principal value of largest size. A coupling is the size of eQVzz/h, for the isotope's tabulated quadrupole moment Q (Stone, IAEA, INDC(NDS)-0833, 2021). A site's number counts its element's sites in the structure's order.", "Our tests had no ²H, and no ¹⁴N in a molecule. Where water or a CH₃, NH₃ or NH₄ group turns, a measured coupling is an average, and can be far smaller.", "The remaining notes are on the crystal's structure and ground state.", "In a crystal of molecules, the gap in r²SCAN+rVV10 was typically 35 to 45% narrower than by G₀W₀ in our tests."], "caution": "Some of these results are doubtful; see the notes after them.", "structure": {"cell": {"a": 5.032, "b": 9.042, "c": 12.291, "alpha": 95.82, "beta": 94.97, "gamma": 94.61}, "sites": [["C", "2i", 0.0657, 0.0434, 0.2763], ["C", "2i", 0.0671, 0.4011, 0.6124], ["C", "2i", 0.1553, 0.6947, 0.368], ["C", "2i", 0.1531, 0.5437, 0.1946], ["C", "2i", 0.1593, 0.5198, 0.6891], ["C", "2i", 0.1773, 0.0142, 0.1814], ["C", "2i", 0.1727, 0.0412, 0.704], ["C", "2i", 0.1795, 0.1751, 0.8766], ["C", "2i", 0.3852, 0.6271, 0.6686], ["H", "2i", 0.1359, 0.8752, 0.0327], ["H", "2i", 0.1581, 0.3797, 0.5365], ["H", "2i", 0.2096, 0.4324, 0.0472], ["H", "2i", 0.2016, 0.7213, 0.8751], ["H", "2i", 0.2066, 0.9333, 0.5515], ["H", "2i", 0.3086, 0.7304, 0.6455], ["H", "2i", 0.3615, 0.0724, 0.162], ["H", "2i", 0.42, 0.7289, 0.25], ["H", "2i", 0.429, 0.5936, 0.088], ["H", "2i", 0.4492, 0.7731, 0.9596], ["H", "2i", 0.449, 0.0829, 0.5976], ["H", "2i", 0.4947, 0.5826, 0.6018], ["H", "2i", 0.4776, 0.3434, 0.2574], ["O", "2i", 0.2641, 0.8042, 0.4308], ["O", "2i", 0.2862, 0.2738, 0.9508], ["O", "2i", 0.2979, 0.8106, 0.9186], ["N", "2i", 0.0531, 0.9049, 0.1055], ["N", "2i", 0.0516, 0.5492, 0.7857], ["N", "2i", 0.2565, 0.6609, 0.2682], ["N", "2i", 0.2661, 0.5251, 0.1007], ["N", "2i", 0.2812, 0.017, 0.6106], ["N", "2i", 0.2883, 0.1481, 0.7814], ["F", "2i", 0.1757, 0.1488, 0.3561]], "relaxed_in": "r²SCAN+rVV10", "starting_structure": "a measured one from the Crystallography Open Database"}, "values": {"sites": {"C1": {"Vzz_1e21_V_per_m2": 4.6, "asymmetry": 0.3}, "C2": {"Vzz_1e21_V_per_m2": 0.62, "asymmetry": 0.91}, "C3": {"Vzz_1e21_V_per_m2": -3.16, "asymmetry": 0.92}, "C4": {"Vzz_1e21_V_per_m2": 2.33, "asymmetry": 0.76}, "C5": {"Vzz_1e21_V_per_m2": 3.83, "asymmetry": 0.61}, "C6": {"Vzz_1e21_V_per_m2": -2.95, "asymmetry": 0.6}, "C7": {"Vzz_1e21_V_per_m2": 2.94, "asymmetry": 0.31}, "C8": {"Vzz_1e21_V_per_m2": 2.28, "asymmetry": 0.65}, "C9": {"Vzz_1e21_V_per_m2": 0.71, "asymmetry": 0.18}, "H1": {"Vzz_1e21_V_per_m2": 2.4, "asymmetry": 0.21, "isotope": "2H", "quadrupole_coupling_size_MHz": 0.166, "highest_NQR_line_MHz": 0.133}, "H2": {"Vzz_1e21_V_per_m2": 2.96, "asymmetry": 0.1, "isotope": "2H", "quadrupole_coupling_size_MHz": 0.205, "highest_NQR_line_MHz": 0.159}, "H3": {"Vzz_1e21_V_per_m2": 3.21, "asymmetry": 0.18, "isotope": "2H", "quadrupole_coupling_size_MHz": 0.222, "highest_NQR_line_MHz": 0.176}, "H4": {"Vzz_1e21_V_per_m2": 3.12, "asymmetry": 0.11, "isotope": "2H", "quadrupole_coupling_size_MHz": 0.216, "highest_NQR_line_MHz": 0.168}, "H5": {"Vzz_1e21_V_per_m2": 3.13, "asymmetry": 0.17, "isotope": "2H", "quadrupole_coupling_size_MHz": 0.217, "highest_NQR_line_MHz": 0.172}, "H6": {"Vzz_1e21_V_per_m2": 2.81, "asymmetry": 0.03, "isotope": "2H", "quadrupole_coupling_size_MHz": 0.194, "highest_NQR_line_MHz": 0.147}, "H7": {"Vzz_1e21_V_per_m2": 2.62, "asymmetry": 0.08, "isotope": "2H", "quadrupole_coupling_size_MHz": 0.181, "highest_NQR_line_MHz": 0.14}, "H8": {"Vzz_1e21_V_per_m2": 2.36, "asymmetry": 0.25, "isotope": "2H", "quadrupole_coupling_size_MHz": 0.163, "highest_NQR_line_MHz": 0.132}, "H9": {"Vzz_1e21_V_per_m2": 3.07, "asymmetry": 0.22, "isotope": "2H", "quadrupole_coupling_size_MHz": 0.212, "highest_NQR_line_MHz": 0.171}, "H10": {"Vzz_1e21_V_per_m2": 3.51, "asymmetry": 0.11, "isotope": "2H", "quadrupole_coupling_size_MHz": 0.243, "highest_NQR_line_MHz": 0.189}, "H11": {"Vzz_1e21_V_per_m2": 2.79, "asymmetry": 0.21, "isotope": "2H", "quadrupole_coupling_size_MHz": 0.193, "highest_NQR_line_MHz": 0.154}, "H12": {"Vzz_1e21_V_per_m2": 2.85, "asymmetry": 0.04, "isotope": "2H", "quadrupole_coupling_size_MHz": 0.197, "highest_NQR_line_MHz": 0.15}, "H13": {"Vzz_1e21_V_per_m2": 2.82, "asymmetry": 0.02, "isotope": "2H", "quadrupole_coupling_size_MHz": 0.195, "highest_NQR_line_MHz": 0.147}, "O1": {"Vzz_1e21_V_per_m2": -12.6, "asymmetry": 0.75, "isotope": "17O", "quadrupole_coupling_size_MHz": 7.83, "highest_NQR_line_MHz": 2.16}, "O2": {"Vzz_1e21_V_per_m2": -12.4, "asymmetry": 0.97, "isotope": "17O", "quadrupole_coupling_size_MHz": 7.68, "highest_NQR_line_MHz": 2.04}, "O3": {"Vzz_1e21_V_per_m2": -12.4, "asymmetry": 0.87, "isotope": "17O", "quadrupole_coupling_size_MHz": 7.68, "highest_NQR_line_MHz": 2.07}, "N1": {"Vzz_1e21_V_per_m2": -5.47, "asymmetry": 0.63, "Vzz_axis": "at 89° to the line to its nearest atom, an H", "isotope": "14N", "quadrupole_coupling_size_MHz": 2.7, "highest_NQR_line_MHz": 2.45}, "N2": {"Vzz_1e21_V_per_m2": -5.81, "asymmetry": 0.89, "Vzz_axis": "at 61° to its shortest bond (to C)", "isotope": "14N", "quadrupole_coupling_size_MHz": 2.87, "highest_NQR_line_MHz": 2.79}, "N3": {"Vzz_1e21_V_per_m2": -5.63, "asymmetry": 0.5, "Vzz_axis": "at 90° to the line to its nearest atom, an H", "isotope": "14N", "quadrupole_coupling_size_MHz": 2.78, "highest_NQR_line_MHz": 2.43}, "N4": {"Vzz_1e21_V_per_m2": -7.37, "asymmetry": 0.4, "Vzz_axis": "at 86° to the line to its nearest atom, an H", "isotope": "14N", "quadrupole_coupling_size_MHz": 3.64, "highest_NQR_line_MHz": 3.09}, "N5": {"Vzz_1e21_V_per_m2": -5.63, "asymmetry": 0.53, "Vzz_axis": "at 90° to the line to its nearest atom, an H", "isotope": "14N", "quadrupole_coupling_size_MHz": 2.78, "highest_NQR_line_MHz": 2.46}, "N6": {"Vzz_1e21_V_per_m2": -6.02, "asymmetry": 0.89, "Vzz_axis": "at 59° to its shortest bond (to C)", "isotope": "14N", "quadrupole_coupling_size_MHz": 2.98, "highest_NQR_line_MHz": 2.89}, "F": {"Vzz_1e21_V_per_m2": 28.5, "asymmetry": 0.09}}}, "ground_state": {"method": "r²SCAN+rVV10", "program": "dft", "energy_above_hull_meV_per_atom": 142, "magnetic_order": "none"}, "notes_on_the_results": {"notes": ["By Löwdin's projections, N2's p orbital along the axis of Vzz holds 1.55 electrons, and the two across it 1.23 each on average; N4's p orbital along the axis of Vzz holds 1.66 electrons, and the two across it 1.29 each on average; N6's p orbital along the axis of Vzz holds 1.55 electrons, and the two across it 1.23 each on average. These counts move charge from anions to cations, so they compare only between sites with like neighbours, and to about 0.03 electron. In our tests such counts followed large changes of a gradient, but not always those of about 10%.", "Where the asymmetry is near 1, Vzz's sign and axis say little.", "The remaining notes are on the crystal's structure and ground state.", "Its volume ends 6% smaller than in the measured structure from which it began. The calculation leaves out thermal and zero-point expansion."]}, "run_times": {"this_property": ["r²SCAN+rVV10 single point with electric field gradients (64 atoms, 84 k-points): 25 s on 16 vCPUs (AMD EPYC).", "r²SCAN+rVV10 single point (64 atoms, 84 k-points): 38 s on 16 vCPUs (AMD EPYC).", "Together these used 17 vCPU-minutes."]}}